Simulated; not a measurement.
{"formula": "Ta3S2", "space_group": "Aem2", "property": "surface energy and work function", "of": {"face": "(0 1 0)", "termination": "S, with Ta at 1.16 Å beneath it as cut"}, "method": {"name": "r²SCAN on a slab", "program": "dft", "known_error": "In our r²SCAN tests, work functions were 0.2 eV too low on average and up to 0.7 (37 faces of 16 crystals), and five elements' mean surface energies within 21% of measurement; compounds' are untested."}, "notes": ["The surface stress is rough: in our test on one face of a metal, it went from 0.8 to 1.9 N/m with the mesh and the thickness.", "The cut breaks 9.5 Ta–S (2.73 Å) bonds per nm², for the two new faces together.", "The slab is bare and stoichiometric. A learned potential (PET-OMat) chose its cut and starting positions, from which r²SCAN relaxed it. A reconstruction may have been missed, and no other thickness was tried.", "The values leave out spin–orbit coupling."], "caution": "Some of these results are doubtful; see the notes after them.", "values": {"surface_energy_J_per_m2": 0.22, "work_function_eV": 4.91, "tensile_surface_stress_averaged_over_directions_N_per_m": 1.6, "outer_atoms_move_out_from_slab_middle_A": {"S": 0.07}}, "structure": {"cell": {"a": 7.498, "b": 17.325, "c": 5.645}, "sites": [["Ta", "4c", 0.0055, 0.25, 0], ["Ta", "4c", 0.3423, 0.25, 0.2668], ["Ta", "8d", 0.1045, 0.1082, 0.2519], ["Ta", "8d", 0.2802, 0.1669, 0.7446], ["S", "8d", 0.1717, 0.0412, 0.8774], ["S", "8d", 0.4154, 0.1172, 0.375]], "relaxed_in": "r²SCAN", "starting_structure": "a measured one from the Crystallography Open Database", "slab": {"atoms": 40, "thickness_A": 17.3, "surface_cell": {"a": 5.65, "b": 7.5, "gamma": 90.0}}}, "ground_state": {"method": "r²SCAN", "program": "dft", "energy_above_hull_meV_per_atom": 0, "magnetic_order": "none"}, "notes_on_the_results": {"notes": ["The atoms of so soft a crystal can stay where the learned potential left them, with forces under the limit, so the outer atoms' moves are unsure.", "The remaining notes are on the crystal's structure and ground state.", "The ground state's bands, in r²SCAN, touch or overlap only slightly, and that functional can close a real gap."]}, "run_times": {"this_property": ["The learned potential PET-OMat, first guess at the structure, which DFT may not use (20 atoms): 9 s on 4 vCPUs (AMD EPYC).", "The learned potential PET-OMat, screening and relaxations of candidate slabs (at most 112 atoms, 14 faces): 3.1 min on 16 vCPUs (Intel Xeon).", "r²SCAN relaxation in a fixed cell (40 atoms, 35 k-points, cell with vacuum, 5 steps): 9.2 min on 16 vCPUs (AMD EPYC).", "r²SCAN single point, 2 runs: 78 s (20 atoms, 640 k-points) and 3.2 min (40 atoms, 80 k-points, cell with vacuum) on 16 vCPUs (AMD EPYC).", "Together these used 4.5 vCPU-hours."]}}